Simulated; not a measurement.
{"series": "NiF* → Ni* + F*, on the clean faces of conductors", "what_changes": "the face", "about": "These values are gathered from the members' own records, and the series may have further members that aren't given here. A pair of members is compared in the methods that have both. The methods disagree on it if two put it in opposite orders, each by more than any stated margin, and it's otherwise too close to tell if one is within that margin. Signs are counted likewise. A percentage is null where the mean size is within the margin. Agreement between methods doesn't show that they're right.", "quantities": [{"quantity": "the reaction's energy, in eV", "methods_and_checks": ["Plane-wave PAW DFT. rev-vdW-DF2 made the structures and vibrations, from starts that learned potentials proposed, and r²SCAN+rVV10, optB88-vdW and RPBE are single points on those structures. optB88-vdW is close kin to rev-vdW-DF2, so their agreement shows little, and RPBE has no dispersion, so it binds large fragments too weakly. A star marks what is adsorbed. Each fragment is alone in its cell on a clean face, where a film that grows is crowded and rough. Energies are electronic, with no zero-point energy unless they say so. Against 9 binding energies of H, O and small molecules on Ru, Rh and Ir, derived from measurements, the mean absolute error was 0.33 eV (29% of the mean size) in rev-vdW-DF2, 0.49 (43%) in r²SCAN+rVV10, 0.33 (29%) in optB88-vdW and 0.29 (25%) in RPBE. In rev-vdW-DF2, all of them were too strong. RPBE's error is mostly that of NH₃ and two alkanes, which it binds too weakly or not at all. In rev-vdW-DF2, 7 differences between them of over 0.2 eV (0.61 on average) were 25% off, and 100% had the right sign. So rev-vdW-DF2 missed our pass mark (0.2 eV and 25%, with differences under 50% off and 85% right in sign). Trends between faces are barely tested. No measured case had a halogen, a precursor or a large ligand, or was on Mo or a compound. In all 26 whole reactions that were checked against tabulated enthalpies (of metal halides, carbonyls and RuO₄), all four methods put the way from the gaseous precursor to the film too far uphill, by a mean 1.6 to 1.9 eV a molecule (47% to 57% of the mean size). Their spread doesn't show this error, and how it's shared among the steps is unknown."], "members": [{"member": "NiSi(010)", "rev-vdW-DF2": -1.3, "r²SCAN+rVV10": -1.37, "optB88-vdW": -1.28, "RPBE": -1.28}, {"member": "NiSi(111)", "rev-vdW-DF2": -1.0, "r²SCAN+rVV10": -1.09, "optB88-vdW": -0.98, "RPBE": -1.0}, {"member": "NiSi₂(111)", "rev-vdW-DF2": -1.6, "r²SCAN+rVV10": -1.78, "optB88-vdW": -1.59, "RPBE": -1.56}, {"member": "δ-Ni₂Si(100)", "rev-vdW-DF2": -0.61, "r²SCAN+rVV10": -0.46, "optB88-vdW": -0.68, "RPBE": -0.62}], "agreement": {"margin": 0.05, "all methods but RPBE": {"on_each_member's_sign": {"agree": 4, "disagree": 0}, "on_each_pair's_order": {"agree": 6, "disagree": 0}}, "all methods": {"on_each_member's_sign": {"agree": 4, "disagree": 0}, "on_each_pair's_order": {"agree": 6, "disagree": 0}}, "r²SCAN+rVV10 against rev-vdW-DF2": {"on_each_member's_sign": {"agree": 4, "disagree": 0}, "on_each_pair's_order": {"agree": 6, "disagree": 0}, "mean_difference": -0.0475, "mean_absolute_difference_as_percent_of_the_mean_size": 10.9, "mean_absolute_difference_in_changes_between_members_as_percent_of_their_mean_size": 30.9}, "optB88-vdW against rev-vdW-DF2": {"on_each_member's_sign": {"agree": 4, "disagree": 0}, "on_each_pair's_order": {"agree": 6, "disagree": 0}, "mean_difference": -0.005, "mean_absolute_difference_as_percent_of_the_mean_size": 2.7, "mean_absolute_difference_in_changes_between_members_as_percent_of_their_mean_size": 8.6}, "RPBE against rev-vdW-DF2": {"on_each_member's_sign": {"agree": 4, "disagree": 0}, "on_each_pair's_order": {"agree": 6, "disagree": 0}, "mean_difference": 0.0125, "mean_absolute_difference_as_percent_of_the_mean_size": 1.6, "mean_absolute_difference_in_changes_between_members_as_percent_of_their_mean_size": 5.2}}}, {"quantity": "the barrier, as the rise from the reactants to the highest of them, the top and the products, in eV", "methods_and_checks": ["Plane-wave PAW DFT. rev-vdW-DF2 made the structures and vibrations, from starts that learned potentials proposed, and r²SCAN+rVV10, optB88-vdW and RPBE are single points on those structures. optB88-vdW is close kin to rev-vdW-DF2, so their agreement shows little, and RPBE has no dispersion, so it binds large fragments too weakly. A star marks what is adsorbed. Each fragment is alone in its cell on a clean face, where a film that grows is crowded and rough. Energies are electronic, with no zero-point energy unless they say so. Against 15 barriers of small molecules on Ru, Rh, Ir and NiAl, derived from measurements (three are those of functionals that match molecular beams, one of them RPBE), the mean absolute error was 0.41 eV (46% of the mean size) in rev-vdW-DF2, 0.50 (55%) in r²SCAN+rVV10, 0.35 (39%) in optB88-vdW and 0.16 (18%) in RPBE. On average rev-vdW-DF2 put the 7 from the gas 0.56 eV (77%) too low, the 5 splittings on the surface 0.29 eV (31%) too low and the 3 recombinations 0.28 eV (22%) too high. In rev-vdW-DF2, 29 differences between them of over 0.2 eV (0.87 on average) were 58% off, and 86% had the right sign. So rev-vdW-DF2 missed our pass mark (0.2 eV and 25%, with differences under 50% off and 85% right in sign). RPBE met it. Trends between faces are barely tested. No measured case had a halogen, a precursor or a large ligand, or was on Mo or a silicide. In all 26 whole reactions that were checked against tabulated enthalpies (of metal halides, carbonyls and RuO₄), all four methods put the way from the gaseous precursor to the film too far uphill, by a mean 1.6 to 1.9 eV a molecule (47% to 57% of the mean size). Their spread doesn't show this error, and how it's shared among the steps is unknown."]}]}